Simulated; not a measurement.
{"formula": "Cs2CoP4O12", "space_group": "P2_1/c", "property": "magnetic ground state among collinear orders", "method": {"name": "r²SCAN+U (U = 2.3 eV on Co)", "program": "dft", "known_error": "On oxides and halides with a U in our tests, it told rightly whether a magnet has a net moment or is an antiferromagnet in 158 of 184, missed measured ordered moments by 0.3 μB on average, and gave an order to 10 of 11 that really have none. Its competing phases and elements may have used any of our builds. Put on one zero, their energies agreed within 0.13 meV per atom in nine of ten, but about one magnetic run in fifty ended in another state."}, "notes": ["The moments are spins alone, and a site's is that within a sphere whose radius is about 0.4 of its atom's shortest bond.", "In our tests on oxides, the gap in r²SCAN with a U missed measured ones by 0.5 eV on average, and was about as often too wide as too narrow."], "caution": "Some of these results are doubtful; see the notes after them.", "structure": {"cell": {"a": 8.48, "b": 12.205, "c": 12.933, "beta": 111.06}, "sites": [["Cs", "4e", 0.0882, 0.1083, 0.3283], ["Cs", "4e", 0.2466, 0.0606, 0.0233], ["Co", "4e", 0.4579, 0.7312, 0.189], ["P", "4e", 0.1254, 0.7324, 0.9731], ["P", "4e", 0.1774, 0.1445, 0.692], ["P", "4e", 0.43, 0.7251, 0.9297], ["P", "4e", 0.4764, 0.0426, 0.6835], ["O", "4e", 0.0319, 0.1487, 0.569], ["O", "4e", 0.0727, 0.6565, 0.4271], ["O", "4e", 0.1016, 0.1129, 0.7741], ["O", "4e", 0.202, 0.7154, 0.0953], ["O", "4e", 0.2469, 0.677, 0.9152], ["O", "4e", 0.2801, 0.0418, 0.6682], ["O", "4e", 0.2828, 0.2458, 0.7084], ["O", "4e", 0.4188, 0.6996, 0.3367], ["O", "4e", 0.4224, 0.6011, 0.7123], ["O", "4e", 0.4748, 0.0711, 0.3319], ["O", "4e", 0.4727, 0.114, 0.5777], ["O", "4e", 0.4879, 0.2302, 0.9559]], "relaxed_in": "r²SCAN+U (U = 2.3 eV on Co)", "starting_structure": "a calculated one from the Materials Project"}, "values": {"magnetic_order": "antiferromagnetic", "kind_of_order_is_decided_in_this_method": true, "net_moment_μB_per_formula_unit": 0.0, "site_moments_μB": {"Co": [2.65, -2.65]}, "list_of_orders": [{"order": "the ground state's order (spins opposed in all of the Co–Co pairs at 6.28 Å, all at 6.48 Å and none at 8.48 Å)", "energy_meV_per_magnetic_atom": -0.9}, {"order": "spins opposed in all of the Co–Co pairs at 6.28 Å, all at 6.48 Å and all at 8.48 Å", "energy_meV_per_magnetic_atom": -0.9}, {"order": "spins opposed in half of the Co–Co pairs at 6.28 Å, all at 6.48 Å and none at 8.48 Å", "energy_meV_per_magnetic_atom": -0.8}, {"order": "spins opposed in half of the Co–Co pairs at 6.28 Å, all at 6.48 Å and all at 8.48 Å", "energy_meV_per_magnetic_atom": -0.8}, {"order": "parallel spins", "energy_meV_per_magnetic_atom": 0}]}, "ground_state": {"method": "r²SCAN+U", "program": "dft", "energy_above_hull_meV_per_atom": 0}, "notes_on_the_results": {"notes": ["By their coarse meshes of k-points, the list's energies can be several meV off.", "The lowest orders that were compared lie within 1 meV per magnetic atom of each other, so in this method the crystal would order only below about 10 K, if at all, unless other pairs of spins couple more strongly.", "Spins are opposed in all of the Co–Co pairs at 6.28 Å and in all at 6.48 Å. The spins form alternating (1 1 −1) layers, 3.4 Å apart. With its spins parallel, the net moment is 3.00 μB per formula unit, which counts the spin outside the spheres too.", "This is the lowest state found from 19 collinear starts. The list's distances and energies, per Co, are from rougher runs with fewer k-points, on the structure relaxed from parallel spins. With the full k-points, and relaxed only where that promised a gain, this state lies 0.9 meV per Co below parallel spins. Relaxing this order promised next to no gain, so its structure is the one to which the parallel start relaxed. The list leaves out further states, from −0.7 up.", "The electrons with a U may settle in several states, and this is the lowest that a search found in this cell."]}}